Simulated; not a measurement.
{"material": "amorphous Ga₀.₆Hf₀.₄O₁.₇ on Si", "family": "amorphous insulators on silicon, germanium and other cubic channels", "design": {"channel": "Si", "host": "Ga", "guest": "Hf", "share": 0.4, "nitrogen": 0}, "what": "one periodic stack of amorphous Ga₀.₆Hf₀.₄O₁.₇ and Si(001), with two interfaces", "formula": "Ga28Hf19O96Si88", "method": "A stack is periodic, with two abrupt interfaces on Si(001), and has no native oxide, interlayer, hydrogen or fixed charge. The insulator has just enough extra anions to take the electrons of the faces' cut bonds. The insulator was melted and quenched between the faces by the learned potential PET-MAD, with every mass set to 25 u, under restraints that keep the channel whole, its back bonds free of anions, the anions apart and the film unpolarised. Then r²SCAN relaxed it for up to about eight steps at one k-point, with the channel's inner planes held, and lined up the two sides by the potentials at their atoms. The insulator's edges are medians over 6 cells of the glass alone, which PET-MAD quenched and r²SCAN relaxed. They are from PBE0 with 1/ε∞ of exact exchange, in one snapshot of PET-MAD's zero-point and 300 K vibrations. The channel's edges are HSE06's at r²SCAN's lattice, with the valence edge raised as spin–orbit coupling raises r²SCAN's. The code is our DFT code, but for the channel's lattice and spin–orbit shift and the glass's ε∞, which are VASP's.", "check_against_measurements": {"summary": "This method failed its check, against internal photoemission from one group on 12 channels and photoemission from seven groups on silicon. Between channels, a change in the insulator's conduction edge over the channel's valence edge was 0.68 eV off (root mean square), where 0.5 was allowed and predicting no change gives 0.70. A change of insulator was 0.69 eV off for electrons, against 0.64, and 0.87 for holes, against 0.92. Without silica, both were about twice as far off as predicting no change. Against internal photoemission, the conduction edges of insulators other than silica lay 0.5 eV too low on silicon, on average, and 0.5 eV too high on germanium. Barriers for holes were 0.7 eV too high on average, and Al₂O₃'s and HfO₂'s on silicon 0.9 to 2.3 eV too high. Nine of the alloy channels weren't compared, SiGe among them. The channel's gap, which the barrier for electrons subtracts, is unchecked, as are the density, the permittivity and the bonds.", "properties": {}}, "caveats": ["The potential feels no long-range field, and it sets where the ions near the interface end up, and so the interface's dipole. Melting eight pairs again in r²SCAN moved their mean barriers by up to 0.7 eV, and the standard errors leave that out.", "A stack has a gap if r²SCAN gives it over 0.3 eV at its one k-point. The others are averaged in, and the mean is unsound if they are the majority.", "By our own rule, a cell is partly crystallised if its cations' strongest Bragg peak is over half a perfect crystal's. Glassy ones have 0.15 to 0.4 of it, and some lie between.", "The hybrid's gaps of these glasses can miss those of real films by about 2 eV either way. Silica's is 9.9 eV against a measured 8.9 (Afanas'ev and Stesmans, 2000)."], "this_stack": {"electron_barrier_ev": null, "hole_barrier_ev": null, "r2scan_gap_at_one_k_point_ev": 0.029}, "mean_of_all_stacks": {"electron_barrier_ev": null, "hole_barrier_ev": null, "percent_with_a_gap": 20.0}, "partly_crystallised": false, "strongest_bragg_peak_of_the_cations": 0.202, "mean_atom_of_the_channel_faces": {"bonds_to_insulator_anions": 2.125, "bonds_to_insulator_cations": 0.0, "bonds_along_the_face": 0.0, "share_with_under_four_bonds": 0.0}, "largest_force_left_ev_angstrom": 0.147, "quench_ps": 14.1, "structure_from_learned_potential": {"lattice_angstrom": [[10.88, 0.0, 0.0], [0.0, 10.88, 0.0], [0.0, 0.0, 32.094]], "sites_fractional": [["Si", 0.9696, 0.9746, 0.4271], ["Si", 0.2879, 0.2871, 0.4243], ["Si", 0.022, 0.5168, 0.4215], ["Si", 0.2237, 0.7256, 0.4236], ["Si", 0.5205, 0.0073, 0.4217], ["Si", 0.7258, 0.2167, 0.4244], ["Si", 0.5043, 0.4877, 0.4404], ["Si", 0.7649, 0.7671, 0.4198], ["Si", 0.1364, 0.3794, 0.3807], ["Si", 0.3779, 0.1274, 0.3836], ["Si", 0.1209, 0.8766, 0.384], ["Si", 0.3828, 0.6192, 0.3846], ["Si", 0.6248, 0.3776, 0.3853], ["Si", 0.8758, 0.1218, 0.3825], ["Si", 0.6279, 0.8752, 0.3772], ["Si", 0.8772, 0.6235, 0.3804], ["Si", 0.0031, 0.2509, 0.3409], ["Si", 0.2493, 0.0017, 0.3414], ["Si", 0.0013, 0.7515, 0.339], ["Si", 0.2561, 0.506, 0.3385], ["Si", 0.502, 0.2531, 0.3403], ["Si", 0.7534, 0.0027, 0.3375], ["Si", 0.4968, 0.7475, 0.3394], ["Si", 0.7489, 0.4975, 0.3402], ["Si", 0.125, 0.125, 0.2966], ["Si", 0.375, 0.375, 0.2966], ["Si", 0.125, 0.625, 0.2966], ["Si", 0.375, 0.875, 0.2966], ["Si", 0.625, 0.125, 0.2966], ["Si", 0.875, 0.375, 0.2966], ["Si", 0.625, 0.625, 0.2966], ["Si", 0.875, 0.875, 0.2966], ["Si", 0.0, 0.0, 0.2542], ["Si", 0.25, 0.25, 0.2542], ["Si", 0.0, 0.5, 0.2542], ["Si", 0.25, 0.75, 0.2542], ["Si", 0.5, 0.0, 0.2542], ["Si", 0.75, 0.25, 0.2542], ["Si", 0.5, 0.5, 0.2542], ["Si", 0.75, 0.75, 0.2542], ["Si", 0.125, 0.375, 0.2119], ["Si", 0.375, 0.125, 0.2119], ["Si", 0.125, 0.875, 0.2119], ["Si", 0.375, 0.625, 0.2119], ["Si", 0.625, 0.375, 0.2119], ["Si", 0.875, 0.125, 0.2119], ["Si", 0.625, 0.875, 0.2119], ["Si", 0.875, 0.625, 0.2119], ["Si", 0.0, 0.25, 0.1695], ["Si", 0.25, 0.0, 0.1695], ["Si", 0.0, 0.75, 0.1695], ["Si", 0.25, 0.5, 0.1695], ["Si", 0.5, 0.25, 0.1695], ["Si", 0.75, 0.0, 0.1695], ["Si", 0.5, 0.75, 0.1695], ["Si", 0.75, 0.5, 0.1695], ["Si", 0.125, 0.125, 0.1271], ["Si", 0.375, 0.375, 0.1271], ["Si", 0.125, 0.625, 0.1271], ["Si", 0.375, 0.875, 0.1271], ["Si", 0.625, 0.125, 0.1271], ["Si", 0.875, 0.375, 0.1271], ["Si", 0.625, 0.625, 0.1271], ["Si", 0.875, 0.875, 0.1271], ["Si", 0.0021, 0.0023, 0.084], ["Si", 0.2474, 0.2455, 0.0828], ["Si", 0.0016, 0.5017, 0.0845], ["Si", 0.2562, 0.7454, 0.0818], ["Si", 0.5026, 0.9964, 0.0835], ["Si", 0.7524, 0.2454, 0.085], ["Si", 0.4995, 0.5023, 0.0835], ["Si", 0.7528, 0.7474, 0.0851], ["Si", 0.1269, 0.381, 0.0406], ["Si", 0.3685, 0.1088, 0.0404], ["Si", 0.119, 0.8669, 0.0424], ["Si", 0.3906, 0.6306, 0.035], ["Si", 0.6246, 0.368, 0.0445], ["Si", 0.8813, 0.131, 0.0404], ["Si", 0.6361, 0.8763, 0.0411], ["Si", 0.8647, 0.6123, 0.0428], ["Si", 0.9719, 0.2901, 0.9985], ["Si", 0.2582, 0.9598, 0.9958], ["Si", 0.97, 0.7583, 0.0025], ["Si", 0.2798, 0.477, 0.9976], ["Si", 0.4793, 0.2598, 0.0045], ["Si", 0.7822, 0.9817, 0.9987], ["Si", 0.5636, 0.7261, 0.9937], ["Si", 0.7343, 0.475, 0.9933], ["Hf", 0.7311, 0.4946, 0.6015], ["Hf", 0.6428, 0.3914, 0.8915], ["O", 0.8037, 0.2593, 0.8829], ["O", 0.0601, 0.9415, 0.7039], ["Ga", 0.7797, 0.5534, 0.7096], ["Hf", 0.2072, 0.2794, 0.5245], ["O", 0.9507, 0.0843, 0.5715], ["O", 0.2111, 0.2712, 0.596], ["O", 0.9076, 0.748, 0.8768], ["Ga", 0.8241, 0.0356, 0.6053], ["O", 0.5474, 0.2192, 0.8743], ["O", 0.3949, 0.3824, 0.4422], ["O", 0.082, 0.996, 0.7956], ["O", 0.2465, 0.282, 0.6816], ["O", 0.942, 0.5358, 0.8123], ["O", 0.5858, 0.5298, 0.5627], ["Hf", 0.2041, 0.4226, 0.8964], ["Ga", 0.9564, 0.4914, 0.5165], ["Hf", 0.3214, 0.7232, 0.7432], ["O", 0.0648, 0.8378, 0.5415], ["O", 0.2612, 0.0891, 0.7317], ["O", 0.0064, 0.2642, 0.6359], ["O", 0.4187, 0.6241, 0.6307], ["Ga", 0.0242, 0.6646, 0.9089], ["Ga", 0.9432, 0.1034, 0.7858], ["O", 0.1686, 0.1006, 0.5435], ["Ga", 0.5805, 0.23, 0.5967], ["Hf", 0.1198, 0.1413, 0.9119], ["O", 0.9081, 0.8113, 0.8007], ["O", 0.9194, 0.5288, 0.6035], ["O", 0.5282, 0.1989, 0.961], ["O", 0.754, 0.6704, 0.5807], ["O", 0.4346, 0.0068, 0.8945], ["Hf", 0.9532, 0.8257, 0.7385], ["Hf", 0.6948, 0.616, 0.5126], ["O", 0.6737, 0.4271, 0.9482], ["O", 0.2729, 0.5261, 0.8546], ["O", 0.687, 0.58, 0.6597], ["O", 0.4306, 0.6556, 0.7925], ["O", 0.1325, 0.721, 0.7599], ["O", 0.1801, 0.9986, 0.8711], ["Hf", 0.4035, 0.518, 0.5716], ["Ga", 0.3433, 0.2676, 0.6333], ["Hf", 0.0754, 0.4248, 0.6054], ["Hf", 0.7346, 0.9012, 0.811], ["O", 0.845, 0.383, 0.7035], ["O", 0.8347, 0.0927, 0.6622], ["O", 0.6833, 0.7201, 0.8246], ["O", 0.2556, 0.7761, 0.4732], ["Ga", 0.0953, 0.14, 0.5967], ["O", 0.8662, 0.8681, 0.4365], ["O", 0.8273, 0.8341, 0.694], ["Ga", 0.5473, 0.0034, 0.6443], ["Hf", 0.944, 0.7136, 0.5744], ["O", 0.1036, 0.5011, 0.6641], ["O", 0.8357, 0.9974, 0.7554], ["O", 0.3211, 0.8477, 0.9676], ["Hf", 0.4446, 0.773, 0.4941], ["O", 0.7915, 0.4447, 0.5368], ["O", 0.8786, 0.8702, 0.9865], ["O", 0.4715, 0.9239, 0.4608], ["O", 0.4658, 0.6137, 0.4697], ["Hf", 0.1329, 0.123, 0.6956], ["O", 0.6566, 0.0611, 0.603], ["O", 0.12, 0.6233, 0.4379], ["O", 0.3361, 0.1339, 0.8162], ["O", 0.0307, 0.2328, 0.9556], ["O", 0.265, 0.7942, 0.6824], ["Ga", 0.5445, 0.6846, 0.6629], ["Ga", 0.5484, 0.8651, 0.8998], ["O", 0.0907, 0.428, 0.7518], ["O", 0.9995, 0.1836, 0.7325], ["O", 0.5946, 0.2412, 0.5417], ["O", 0.0803, 0.2828, 0.8703], ["Ga", 0.181, 0.7177, 0.5234], ["O", 0.2108, 0.0301, 0.952], ["O", 0.5682, 0.7914, 0.9482], ["Ga", 0.6679, 0.8175, 0.5839], ["O", 0.0315, 0.5019, 0.8929], ["O", 0.4632, 0.366, 0.6115], ["O", 0.3806, 0.3662, 0.9907], ["O", 0.5735, 0.8361, 0.6318], ["O", 0.6922, 0.7074, 0.4589], ["O", 0.6782, 0.5451, 0.753], ["O", 0.5857, 0.0332, 0.7985], ["Ga", 0.4146, 0.6151, 0.8503], ["O", 0.8688, 0.393, 0.9862], ["O", 0.9691, 0.4516, 0.4627], ["O", 0.6202, 0.1121, 0.436], ["Ga", 0.8255, 0.6415, 0.8403], ["Hf", 0.9277, 0.3785, 0.8548], ["Ga", 0.5186, 0.9515, 0.7512], ["Ga", 0.433, 0.1719, 0.9171], ["O", 0.6613, 0.6137, 0.9907], ["O", 0.2927, 0.5608, 0.7089], ["O", 0.6182, 0.4617, 0.4777], ["O", 0.1392, 0.7749, 0.884], ["O", 0.6765, 0.942, 0.8725], ["O", 0.2354, 0.5149, 0.6007], ["O", 0.7448, 0.0428, 0.9534], ["O", 0.7259, 0.3144, 0.6228], ["Hf", 0.2796, 0.8779, 0.9074], ["Ga", 0.9447, 0.3377, 0.7479], ["O", 0.3622, 0.8982, 0.7659], ["O", 0.8761, 0.6565, 0.5164], ["O", 0.5923, 0.7807, 0.5338], ["O", 0.4142, 0.7739, 0.8768], ["O", 0.8309, 0.8751, 0.5886], ["Hf", 0.7948, 0.0783, 0.8965], ["Ga", 0.1928, 0.4255, 0.706], ["O", 0.9683, 0.0189, 0.9027], ["O", 0.4503, 0.1344, 0.6289], ["O", 0.5239, 0.507, 0.8713], ["O", 0.1589, 0.0364, 0.6376], ["O", 0.7813, 0.493, 0.8667], ["Ga", 0.7634, 0.9849, 0.7025], ["Ga", 0.2512, 0.0294, 0.7847], ["Ga", 0.4832, 0.1045, 0.8371], ["O", 0.2839, 0.2471, 0.9096], ["O", 0.3409, 0.6939, 0.5437], ["Ga", 0.0362, 0.5849, 0.7687], ["O", 0.0789, 0.5978, 0.545], ["O", 0.091, 0.7433, 0.6242], ["O", 0.0499, 0.3608, 0.5434], ["O", 0.4923, 0.7189, 0.7154], ["Ga", 0.0413, 0.9992, 0.5255], ["O", 0.3369, 0.4007, 0.5313], ["O", 0.0366, 0.6974, 0.9626], ["Ga", 0.8488, 0.2655, 0.6594], ["Hf", 0.0209, 0.9035, 0.8533], ["Hf", 0.2395, 0.6318, 0.6503], ["O", 0.6437, 0.8384, 0.7594], ["Ga", 0.6886, 0.3279, 0.5076], ["O", 0.2156, 0.24, 0.4657], ["Ga", 0.5929, 0.6748, 0.7714], ["O", 0.5909, 0.0152, 0.7008], ["O", 0.7828, 0.2548, 0.469], ["O", 0.0121, 0.0266, 0.472], ["Ga", 0.1334, 0.8754, 0.6566], ["O", 0.8653, 0.0293, 0.8344], ["O", 0.9235, 0.6369, 0.7271], ["O", 0.9062, 0.2735, 0.7992], ["O", 0.2358, 0.5051, 0.9496]]}, "structure_after_r2scan": {"lattice_angstrom": [[10.88, 0.0, 0.0], [0.0, 10.88, 0.0], [0.0, 0.0, 32.094]], "sites_fractional": [["Si", 0.967, 0.9741, 0.4271], ["Si", 0.2843, 0.2876, 0.4247], ["Si", 0.0188, 0.5159, 0.4216], ["Si", 0.2174, 0.7265, 0.4242], ["Si", 0.5177, 0.0075, 0.422], ["Si", 0.723, 0.2152, 0.4254], ["Si", 0.4995, 0.4894, 0.4399], ["Si", 0.7639, 0.7676, 0.4203], ["Si", 0.1337, 0.3787, 0.381], ["Si", 0.3753, 0.1277, 0.3843], ["Si", 0.1187, 0.8775, 0.3836], ["Si", 0.3801, 0.6228, 0.3854], ["Si", 0.6234, 0.3771, 0.3856], ["Si", 0.8741, 0.1226, 0.3828], ["Si", 0.6264, 0.8754, 0.378], ["Si", 0.8746, 0.6232, 0.381], ["Si", 0.0022, 0.2503, 0.3408], ["Si", 0.249, 0.0019, 0.3413], ["Si", 0.9996, 0.75, 0.3393], ["Si", 0.2552, 0.5052, 0.3393], ["Si", 0.5009, 0.2525, 0.3408], ["Si", 0.7521, 0.0021, 0.338], ["Si", 0.4971, 0.7475, 0.3397], ["Si", 0.7477, 0.4966, 0.3403], ["Si", 0.125, 0.125, 0.2966], ["Si", 0.375, 0.375, 0.2966], ["Si", 0.125, 0.625, 0.2966], ["Si", 0.375, 0.875, 0.2966], ["Si", 0.625, 0.125, 0.2966], ["Si", 0.875, 0.375, 0.2966], ["Si", 0.625, 0.625, 0.2966], ["Si", 0.875, 0.875, 0.2966], ["Si", 0.0, 0.0, 0.2542], ["Si", 0.25, 0.25, 0.2542], ["Si", 0.0, 0.5, 0.2542], ["Si", 0.25, 0.75, 0.2542], ["Si", 0.5, 0.0, 0.2542], ["Si", 0.75, 0.25, 0.2542], ["Si", 0.5, 0.5, 0.2542], ["Si", 0.75, 0.75, 0.2542], ["Si", 0.125, 0.375, 0.2119], ["Si", 0.375, 0.125, 0.2119], ["Si", 0.125, 0.875, 0.2119], ["Si", 0.375, 0.625, 0.2119], ["Si", 0.625, 0.375, 0.2119], ["Si", 0.875, 0.125, 0.2119], ["Si", 0.625, 0.875, 0.2119], ["Si", 0.875, 0.625, 0.2119], ["Si", 0.0, 0.25, 0.1695], ["Si", 0.25, 0.0, 0.1695], ["Si", 0.0, 0.75, 0.1695], ["Si", 0.25, 0.5, 0.1695], ["Si", 0.5, 0.25, 0.1695], ["Si", 0.75, 0.0, 0.1695], ["Si", 0.5, 0.75, 0.1695], ["Si", 0.75, 0.5, 0.1695], ["Si", 0.125, 0.125, 0.1271], ["Si", 0.375, 0.375, 0.1271], ["Si", 0.125, 0.625, 0.1271], ["Si", 0.375, 0.875, 0.1271], ["Si", 0.625, 0.125, 0.1271], ["Si", 0.875, 0.375, 0.1271], ["Si", 0.625, 0.625, 0.1271], ["Si", 0.875, 0.875, 0.1271], ["Si", 0.0008, 0.003, 0.0846], ["Si", 0.2466, 0.2456, 0.0831], ["Si", 0.0004, 0.5024, 0.0848], ["Si", 0.2549, 0.7468, 0.0824], ["Si", 0.5005, 0.9978, 0.0838], ["Si", 0.751, 0.2464, 0.0854], ["Si", 0.4977, 0.5034, 0.0838], ["Si", 0.7514, 0.7486, 0.0852], ["Si", 0.1251, 0.3804, 0.0414], ["Si", 0.3657, 0.1086, 0.0403], ["Si", 0.1168, 0.8679, 0.0431], ["Si", 0.3863, 0.6321, 0.0353], ["Si", 0.6222, 0.3686, 0.0453], ["Si", 0.8795, 0.1307, 0.0411], ["Si", 0.6327, 0.8782, 0.0419], ["Si", 0.8628, 0.6126, 0.0426], ["Si", 0.9695, 0.2899, 0.0002], ["Si", 0.2518, 0.9625, 0.9969], ["Si", 0.9684, 0.76, 0.0042], ["Si", 0.2764, 0.4767, 0.9993], ["Si", 0.4769, 0.2614, 0.006], ["Si", 0.7799, 0.9814, 0.0003], ["Si", 0.5572, 0.7279, 0.996], ["Si", 0.7343, 0.4799, 0.9963], ["Hf", 0.7198, 0.4956, 0.6014], ["Hf", 0.6357, 0.3958, 0.8942], ["O", 0.7947, 0.2626, 0.8848], ["O", 0.0479, 0.9413, 0.7046], ["Ga", 0.769, 0.5543, 0.7097], ["Hf", 0.195, 0.2804, 0.5246], ["O", 0.9428, 0.0829, 0.5712], ["O", 0.1986, 0.2723, 0.5964], ["O", 0.8972, 0.7489, 0.8779], ["Ga", 0.8147, 0.036, 0.6053], ["O", 0.538, 0.2231, 0.876], ["O", 0.3899, 0.3837, 0.4426], ["O", 0.0673, 0.9965, 0.7972], ["O", 0.2317, 0.282, 0.6816], ["O", 0.9325, 0.5377, 0.8136], ["O", 0.5736, 0.531, 0.5633], ["Hf", 0.1941, 0.4238, 0.8983], ["Ga", 0.947, 0.4936, 0.5162], ["Hf", 0.3092, 0.7249, 0.7443], ["O", 0.0556, 0.839, 0.5414], ["O", 0.2395, 0.0986, 0.7351], ["O", 0.9935, 0.2644, 0.6363], ["O", 0.4056, 0.6255, 0.6316], ["Ga", 0.0137, 0.6661, 0.9104], ["Ga", 0.9287, 0.1042, 0.7871], ["O", 0.1618, 0.1005, 0.5439], ["Ga", 0.5692, 0.2293, 0.5968], ["Hf", 0.1106, 0.1427, 0.9125], ["O", 0.893, 0.8109, 0.8017], ["O", 0.9085, 0.5294, 0.6034], ["O", 0.5269, 0.2046, 0.9616], ["O", 0.7433, 0.6713, 0.5808], ["O", 0.4241, 0.0109, 0.8965], ["Hf", 0.9393, 0.8276, 0.7397], ["Hf", 0.6821, 0.6157, 0.5122], ["O", 0.6759, 0.4339, 0.9497], ["O", 0.2637, 0.5292, 0.8572], ["O", 0.6754, 0.5799, 0.6598], ["O", 0.4183, 0.6571, 0.7941], ["O", 0.1226, 0.7212, 0.7621], ["O", 0.1687, 0.9978, 0.8715], ["Hf", 0.3911, 0.5192, 0.5723], ["Ga", 0.3314, 0.2685, 0.6338], ["Hf", 0.063, 0.4238, 0.6061], ["Hf", 0.7185, 0.9031, 0.8123], ["O", 0.8313, 0.3849, 0.7044], ["O", 0.8257, 0.0917, 0.6625], ["O", 0.6711, 0.7221, 0.8258], ["O", 0.2482, 0.7776, 0.4734], ["Ga", 0.0867, 0.1385, 0.597], ["O", 0.8648, 0.8678, 0.4379], ["O", 0.8116, 0.8354, 0.6962], ["Ga", 0.533, 0.0035, 0.645], ["Hf", 0.933, 0.7144, 0.5741], ["O", 0.0904, 0.5, 0.6647], ["O", 0.8208, 0.998, 0.7571], ["O", 0.3179, 0.8524, 0.9688], ["Hf", 0.4361, 0.7749, 0.4943], ["O", 0.781, 0.4463, 0.5371], ["O", 0.876, 0.8706, 0.9876], ["O", 0.4654, 0.9255, 0.4611], ["O", 0.4662, 0.6147, 0.4718], ["Hf", 0.1163, 0.1253, 0.6965], ["O", 0.646, 0.0598, 0.6035], ["O", 0.1172, 0.6218, 0.4383], ["O", 0.3244, 0.1343, 0.8187], ["O", 0.0273, 0.2356, 0.9564], ["O", 0.2519, 0.7939, 0.6838], ["Ga", 0.5338, 0.6856, 0.6633], ["Ga", 0.537, 0.8671, 0.9025], ["O", 0.0767, 0.4275, 0.7526], ["O", 0.9801, 0.1828, 0.733], ["O", 0.5841, 0.2445, 0.542], ["O", 0.0714, 0.285, 0.8713], ["Ga", 0.1718, 0.7195, 0.5235], ["O", 0.1947, 0.0266, 0.953], ["O", 0.563, 0.7943, 0.9503], ["Ga", 0.6576, 0.8192, 0.5842], ["O", 0.0211, 0.503, 0.8949], ["O", 0.4494, 0.3687, 0.6116], ["O", 0.3783, 0.3675, 0.9916], ["O", 0.5632, 0.8347, 0.6324], ["O", 0.6887, 0.7084, 0.4589], ["O", 0.6722, 0.5517, 0.7545], ["O", 0.5714, 0.0359, 0.8009], ["Ga", 0.4058, 0.6173, 0.852], ["O", 0.8657, 0.391, 0.988], ["O", 0.9662, 0.4505, 0.4629], ["O", 0.6171, 0.1118, 0.4371], ["Ga", 0.8148, 0.6441, 0.8404], ["Hf", 0.918, 0.3808, 0.8562], ["Ga", 0.5034, 0.9609, 0.7524], ["Ga", 0.4257, 0.1766, 0.9193], ["O", 0.6533, 0.6156, 0.9924], ["O", 0.2773, 0.5614, 0.7102], ["O", 0.6133, 0.46, 0.4772], ["O", 0.1282, 0.7766, 0.8858], ["O", 0.664, 0.9436, 0.8743], ["O", 0.2224, 0.5156, 0.6015], ["O", 0.7416, 0.0434, 0.955], ["O", 0.7127, 0.3161, 0.6231], ["Hf", 0.2682, 0.8799, 0.909], ["Ga", 0.9293, 0.3384, 0.7491], ["O", 0.3471, 0.9018, 0.7667], ["O", 0.8655, 0.656, 0.5167], ["O", 0.5825, 0.7807, 0.534], ["O", 0.4041, 0.7768, 0.8784], ["O", 0.8216, 0.8751, 0.5887], ["Hf", 0.7828, 0.0812, 0.8977], ["Ga", 0.1792, 0.4249, 0.7069], ["O", 0.9569, 0.0222, 0.9032], ["O", 0.4389, 0.1368, 0.6282], ["O", 0.5146, 0.5112, 0.8746], ["O", 0.1484, 0.0374, 0.6387], ["O", 0.7702, 0.4953, 0.8669], ["Ga", 0.7499, 0.9887, 0.7033], ["Ga", 0.2371, 0.0319, 0.787], ["Ga", 0.4711, 0.1067, 0.8401], ["O", 0.2754, 0.2483, 0.9112], ["O", 0.3311, 0.6956, 0.544], ["Ga", 0.0248, 0.5853, 0.7692], ["O", 0.0694, 0.6005, 0.5447], ["O", 0.0802, 0.7443, 0.6247], ["O", 0.0384, 0.3629, 0.5436], ["O", 0.4789, 0.7132, 0.7161], ["Ga", 0.0337, 0.0007, 0.5254], ["O", 0.3222, 0.4032, 0.532], ["O", 0.0337, 0.6987, 0.9639], ["Ga", 0.8349, 0.2654, 0.6603], ["Hf", 0.0083, 0.9041, 0.855], ["Hf", 0.2267, 0.6312, 0.6513], ["O", 0.623, 0.8423, 0.7613], ["Ga", 0.6815, 0.3273, 0.5078], ["O", 0.2109, 0.2416, 0.4662], ["Ga", 0.5791, 0.6772, 0.7716], ["O", 0.5774, 0.0196, 0.7019], ["O", 0.779, 0.2539, 0.4701], ["O", 0.0115, 0.029, 0.4714], ["Ga", 0.1228, 0.8767, 0.6573], ["O", 0.8502, 0.0301, 0.8357], ["O", 0.9132, 0.6396, 0.7279], ["O", 0.8971, 0.2741, 0.8012], ["O", 0.23, 0.5038, 0.9513]]}, "definitions": "The barrier for holes is the channel's valence edge less the insulator's, and that for electrons is the insulator's conduction edge less the channel's. By our own rule, the glass's valence edge passes over one filled level for every 20 anions, which in oxides usually puts it 0.2 to 0.7 eV under the highest, and with nitrogen can put it further. Its conduction edge passes over up to as many empty levels that are spread over fewer than ten atoms.", "notes_on_the_results": {"why_null": "Most of this design's stacks have no gap, so charge can cross their interfaces and pin the line-up. The mean barriers are left null, as are those of each stack with no gap."}, "run_times": ["r²SCAN and HSE06 on the channel's crystal in our DFT code (8 atoms): 26 s on 16 vCPUs (Intel Xeon).", "melt, quench and vibrations of the glass with PET-MAD, 6 runs (108 atoms): 5,828 to 6,264 s each on 4 vCPUs (AMD EPYC).", "r²SCAN relaxation of the glass in our DFT code, 6 runs (108 atoms): 236 to 1,474 s each on 16 vCPUs (AMD EPYC, Intel Xeon).", "levels of the glass in our DFT code, once with HSE06 and twice with dielectric-dependent PBE0, 6 runs (108 atoms): 441 to 980 s each on 16 vCPUs (AMD EPYC, Intel Xeon).", "melt and quench of the insulator on the channel with PET-MAD, 10 runs (231 atoms): 1,062 to 1,667 s each on 16 vCPUs (AMD EPYC).", "r²SCAN relaxation of the stack in our DFT code, 10 runs (231 atoms): 153 to 307 s each on 16 vCPUs (AMD EPYC, Intel Xeon)."]}